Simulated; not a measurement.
{"formula": "BaH2Cl4", "space_group": "Fddd", "property": "spin–orbit splittings at the band edges", "method": {"name": "r²SCAN with spin–orbit coupling", "program": "dft", "known_error": "In our tests on 11 semiconductors with no atom heavier than tellurium, r²SCAN's split-off energies were typically 5% under the measured ones (in Carrier and Wei, arXiv:cond-mat/0403409), while its gaps are usually too narrow, and its spin splittings have had only one test against measurement (Sakano et al., arXiv:1205.3005)."}, "notes": ["The bands, and so the gap, were made self-consistent with spin–orbit coupling, with no atom moved.", "The crystal has an inversion, which with time reversal keeps every level twofold, so no band's spins are split.", "Coordinates of k are in the reciprocal axes of the conventional cell.", "The remaining notes are on the crystal's structure and ground state.", "The gap of a halide in r²SCAN+rVV10 is typically 25 to 35% too narrow, by our tests."], "values": {"r²SCAN_gap_without_the_coupling_eV": 6.11, "r²SCAN_gap_with_the_coupling_eV": 6.1, "valence_top_at": "near k = (0, 0.17, 0)", "conduction_bottom_at": "near k = (0, 0, 0.75)", "valence_spin_splitting_meV": 0, "valence_spin_splitting_coefficient_α_eV_Å": 0, "conduction_spin_splitting_meV": 0, "conduction_spin_splitting_coefficient_α_eV_Å": 0}, "structure": {"origin_choice": 2, "cell": {"a": 7.206, "b": 13.826, "c": 13.914}, "sites": [["Ba", "8a", 0.125, 0.125, 0.125], ["H", "16g", 0.125, 0.125, 0.5109], ["Cl", "32h", 0.0251, 0.2949, 0.9851]], "relaxed_in": "r²SCAN+rVV10", "starting_structure": "a calculated one from the Open Quantum Materials Database"}, "ground_state": {"method": "r²SCAN+rVV10", "program": "dft", "energy_above_hull_meV_per_atom": 56, "magnetic_order": "none"}, "notes_on_the_results": {"notes": ["Without the coupling, neither edge is a threefold level that lies clear of the other bands, so no split-off energy is given."]}, "run_times": {"this_property": ["r²SCAN single point, 2 runs (14 atoms): 16 s (32 k-points) and 25 s (5×5×5 k-mesh) on 4 vCPUs (Intel Xeon).", "r²SCAN single point with band energies (14 atoms, 32 k-points, bands at 53 k-points): 8 s on 16 vCPUs (Intel Xeon).", "r²SCAN single point with band energies, 2 runs (14 atoms, 32 k-points): 15 s (bands at 15 k-points) and 22 s (bands at 21 k-points) on 4 vCPUs (Intel Xeon).", "r²SCAN+SOC single point with band energies (14 atoms, 32 k-points, with a search for the band edges over many further k-points): 15 s on 16 vCPUs (Intel Xeon).", "Together these used 11 vCPU-minutes."]}}